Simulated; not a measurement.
{"formula": "La(OH)3", "space_group": "P6_3/m", "property": "effective masses", "method": {"name": "r²SCAN without spin–orbit coupling or phonons, as the bare bands' conductivity masses, averaged over each edge's carriers at 300 K", "program": "The DFT code and BoltzTraP2 26.3.1", "known_error": "In our tests against HSE06 with spin–orbit coupling, r²SCAN's mean masses were 8% off for the electrons of 12 semiconductors and 13% off for the holes of nine, which were mostly too light."}, "notes": ["A carrier's mass is the harmonic mean over directions.", "The distance to the next band is the least at one k-point, among the states within 0.1 eV of the edge.", "The remaining notes are on the crystal's structure and ground state.", "The gap in r²SCAN is typically 20 to 30% too narrow, by our tests."], "values": {"electron_mass_mₑ": 0.65, "electron_masses_by_direction_mₑ": {"in the ab plane": 0.69, "along c": 0.58}, "electron_density_of_states_mass_mₑ": 0.63, "effective_density_of_conduction_states_at_300_K_per_cm3": 1.3e+19, "conduction_bottom_at": "Γ", "distance_to_the_next_conduction_band_eV": 1.14, "hole_mass_mₑ": 1.3, "hole_masses_by_direction_mₑ": {"in the ab plane": 2.2, "along c": 0.72}, "hole_density_of_states_mass_mₑ": 1.4, "effective_density_of_valence_states_at_300_K_per_cm3": 4.3e+19, "valence_top_at": "Γ", "distance_to_the_next_valence_band_eV": 0.56}, "structure": {"cell": {"a": 6.552, "c": 3.84}, "sites": [["La", "2c", "1/3", "2/3", 0.25], ["O", "6h", 0.3913, 0.082, 0.25], ["H", "6h", 0.2762, 0.1324, 0.25]], "relaxed_in": "r²SCAN", "starting_structure": "a calculated one from the Materials Project"}, "ground_state": {"method": "r²SCAN", "program": "dft", "energy_above_hull_meV_per_atom": 0, "magnetic_order": "none"}, "notes_on_the_results": {"notes": ["The remaining notes are on the crystal's structure and ground state.", "The crystal's relaxation began in space group P1 with 14 atoms in the primitive cell, and ended within 0.03 Å of the higher symmetry of space group P6_3/m."]}, "run_times": {"this_property": ["r²SCAN single point with band energies, 5 runs (14 atoms, 72 k-points): from 14 s (bands at 211 k-points) to 20 s (bands at 267 k-points) on 16 vCPUs (Intel Xeon), summing to 85 s.", "BoltzTraP2, band interpolation and Boltzmann transport (14 atoms, 2 bands, 744 irreducible k-points): 28 s on 4 vCPUs (AMD EPYC).", "Together these used 25 vCPU-minutes."]}}